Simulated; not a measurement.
{"formula": "ZrB12", "space_group": "Fm-3m", "property": "relaxed structure and ground state", "method": {"name": "revPBE+D3", "program": "dft", "in_general": "The crystal is relaxed with density functional theory in a plane-wave PAW code, using revPBE+D3, with spin. That is revPBE, a GGA functional, with the D3(BJ) correction for dispersion forces. DFT starts from a learned potential's guess (PET-MAD or PET-OMat) where that lies near the starting structure, and from the starting structure too where the guess goes far. A few collinear magnetic orders are tried wherever a moment survives, and the relaxation keeps the starting symmetry unless such an order lowers it. All this is at 0 K, for perfectly ordered crystals, without zero-point energy, spin–orbit coupling or a Hubbard U."}, "structure": {"cell": {"a": 7.322}, "sites": [["Zr", "4a", 0, 0, 0], ["B", "48i", 0.5, 0.1697, 0.1697]], "relaxed_in": "revPBE+D3", "starting_structure": "a measured one from the Crystallography Open Database", "before_relaxation": {"space_group": "Fm-3m", "cell": {"a": 7.408}, "sites": [["Zr", "4a", 0, 0, 0], ["B", "48i", 0.5, 0.1698, 0.1698]]}}, "values": {"volume_Å3_per_atom": 7.55, "density_g_per_cm3": 3.74, "formation_energy_eV_per_atom": -0.267, "band_gap_eV": 0.0, "magnetic_order": "none"}, "measured": ["Measured at 293 K: a = 7.408 Å (Zeitschrift für Kristallographie - New Crystal Structures 217, 301, 2002; COD 8100741). The relaxed volume is 3.4% smaller. In the measured cell, the relaxed fractional coordinates put every atom within 0.01 Å of its measured place."], "notes_on_the_results": {"notes": ["Relaxed ZrB₁₂: space group Fm-3m, 13 atoms in the primitive cell, 7.55 Å³ per atom, 3.74 g/cm³", "Neighbours: Zr has 24 B at 2.72 Å. B has 5 B (1 at 1.66 and 4 at 1.76 Å) and 2 Zr at 2.72 Å.", "Formation energy: −0.267 eV per atom, from hcp Zr (space group P6_3/mmc) and α-rhombohedral B (space group R-3m).", "Magnetism: no moments survive from a start with parallel spins.", "Band gap (revPBE+D3): none, so it is a metal. The density of states at the Fermi level, averaged over about 0.1 eV, is 0.10 per eV per atom."]}, "run_times": {"this_calculation": ["revPBE+D3 single point, 4 runs (13 atoms): from 4 s (5×5×5 k-mesh, spin-polarised) to 5 s (7×7×7 k-mesh, spin-polarised, light settings) on 4 vCPUs (AMD EPYC), summing to 17 s.", "revPBE+D3 relaxation (13 atoms, 7×7×7 k-mesh, 5 steps): 5 s on 4 vCPUs (AMD EPYC).", "revPBE+D3 single point with band energies (13 atoms, 432 k-points, bands at 96 k-points): 6 s on 4 vCPUs (AMD EPYC).", "s-dftd3, D3 dispersion energies at several volumes (13 atoms): 1 s on 4 vCPUs (AMD EPYC).", "Together these used 1.9 vCPU-minutes."]}}